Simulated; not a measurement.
{"formula": "Sr2Pd4InGa3", "space_group": "P-4m2", "property": "Bader charges", "method": {"name": "r²SCAN, with Bader's analysis of the density", "program": "our DFT code", "known_error": "In our tests on over 100 crystals, our DFT code's and VASP's mean charges of an element differed by 0.01 e in the median, and by about 0.3 e at most, in perchlorates, where our DFT code's match a calculation with all the electrons."}, "notes": ["Sites are numbered by element in the order of the structure's list, and are given only where an element's atoms differ by 0.05 e or more.", "A Bader charge is not an oxidation state: in a salt it's usually smaller, and in an alloy it also counts how the atoms share the space.", "Our own script averages the atoms' charges, and gives any maximum of the density on a bond between two like atoms of a non-metal or metalloid to those atoms.", "Electrons between the atoms, as in an electride, count as an atom's unless the density has a maximum there."], "structure": {"cell": {"a": 4.486, "c": 10.309}, "sites": [["Sr", "2g", 0, 0.5, 0.2385], ["Pd", "1a", 0, 0, 0], ["Pd", "1b", 0.5, 0.5, 0], ["Pd", "2g", 0, 0.5, 0.6415], ["In", "1c", 0.5, 0.5, 0.5], ["Ga", "1d", 0, 0, 0.5], ["Ga", "2g", 0, 0.5, 0.8857]], "relaxed_in": "r²SCAN", "starting_structure": "a calculated one from the Alexandria database"}, "values": {"mean_charges_e": {"Sr": 1.42, "Pd": -0.91, "In": 0.28, "Ga": 0.17}, "charges_of_unlike_sites_e": {"Pd1": -0.77, "Pd2": -0.77, "Pd3": -1.05, "Ga1": 0.09, "Ga2": 0.21}, "mean_basin_volumes_Å3": {"Sr": 18.7, "Pd": 23.8, "In": 21.5, "Ga": 17.7}}, "ground_state": {"method": "r²SCAN", "program": "our DFT code", "energy_above_hull_meV_per_atom": 38, "magnetic_order": "none"}, "run_times": {"this_property": ["Our DFT code, r²SCAN single point with Bader charges (10 atoms, 432 k-points): 38 s on 4 vCPUs (AMD EPYC)."]}}